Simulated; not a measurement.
{"formula": "AlSnSe2", "space_group": "I4/mcm", "property": "Seebeck coefficient against doping and temperature", "of": {"carriers": "holes"}, "method": {"name": "Boltzmann equation at a constant relaxation time, on HSE06's bands with spin–orbit coupling, as our own script fitted them to its levels and r²SCAN's", "program": "The DFT code and BoltzTraP2 26.3.1", "known_error": "In our tests on five undoped semimetals at 300 K, it had the wrong sign in two, and missed the measured coefficients by 8 to 79 μV/K, while it gave another, Fe₂VAl, a false gap of about 1 eV. In later tests with the DFT code on ScAs and WSi₂, whose bands overlap by over 1 eV, it had the right signs, and missed their small coefficients by up to 7 μV/K. Our only test on a doped crystal whose bands overlap by over 0.1 eV in r²SCAN was Cu₃SbSe₄, which is really a semiconductor, and there it missed measured coefficients by up to 370 μV/K."}, "notes": ["Each mass is that of one parabolic band with as many holes and the same conductivity or Seebeck coefficient. Those are of the holes alone, and count the undoped crystal's own among them. The Seebeck mass is null where no such band was found.", "The values without an axis are for grains of all orientations side by side.", "While one sign of carrier conducts, the coefficient depends on how the relaxation time changes with energy, and not on its length. The second set of values has scattering in proportion to the density of states, which in doped crystals missed measurements by more, nearly always falling short, and sometimes had the wrong sign. Among undoped semimetals it had the measured sign in CoSi, NbP, NbAs, TaAs and ScAs, but on r²SCAN's bands not in Fe₂VAl.", "Doping only moves the Fermi level in the static crystal's bands, which is crude at 10²¹ per cm³. Phonon drag and polarons are left out, and whether the crystal can be so doped or so heated isn't calculated."], "caution": "Some of these results are doubtful; see the notes after them.", "values": {"net_doping_per_cm3": [1e+18, 1e+19, 1e+20, 1e+21], "seebeck_coefficient_microvolt_per_K": {"300 K": [-3, -3, -3, -3], "600 K": [-4, -4, -4, -6], "900 K": [-5, -5, -5, -8]}, "seebeck_coefficient_with_scattering_by_density_of_states_microvolt_per_K": {"300 K": [29, 29, 28, 16], "600 K": [44, 44, 44, 35], "900 K": [57, 57, 56, 50]}, "seebeck_coefficient_by_axis_microvolt_per_K": {"a": {"300 K": [-35, -35, -35, -35], "600 K": [-64, -64, -65, -71], "900 K": [-85, -85, -86, -102]}, "c": {"300 K": [7, 7, 6, 2], "600 K": [15, 15, 14, 5], "900 K": [19, 19, 18, 7]}}, "conductivity_over_relaxation_time_1e18_per_ohm_m_s": {"300 K": [260, 260, 260, 250], "600 K": [260, 260, 260, 250], "900 K": [260, 260, 260, 250]}, "conductivity_over_relaxation_time_by_axis_1e18_per_ohm_m_s": {"a": {"300 K": [90, 90, 86, 51], "600 K": [91, 90, 87, 52], "900 K": [90, 89, 86, 53]}, "c": {"300 K": [600, 600, 610, 650], "600 K": [590, 600, 600, 640], "900 K": [590, 590, 590, 630]}}, "undoped_seebeck_coefficient_microvolt_per_K": {"300 K": -3, "600 K": -4, "900 K": -5}, "undoped_seebeck_coefficient_with_scattering_by_density_of_states_microvolt_per_K": {"300 K": 29, "600 K": 44, "900 K": 57}, "undoped_seebeck_coefficient_by_axis_microvolt_per_K": {"a": {"300 K": -35, "600 K": -64, "900 K": -85}, "c": {"300 K": 7, "600 K": 15, "900 K": 19}}, "undoped_conductivity_over_relaxation_time_1e18_per_ohm_m_s": {"300 K": 260, "600 K": 260, "900 K": 260}, "undoped_conductivity_over_relaxation_time_by_axis_1e18_per_ohm_m_s": {"a": {"300 K": 90, "600 K": 91, "900 K": 90}, "c": {"300 K": 600, "600 K": 590, "900 K": 590}}, "undoped_carriers_of_each_sign_per_cm3": {"300 K": 1.4e+21, "600 K": 1.4e+21, "900 K": 1.5e+21}, "fermi_level_below_the_valence_band_top_eV": {"300 K": [0.68, 0.68, 0.69, 0.8], "600 K": [0.69, 0.69, 0.7, 0.81], "900 K": [0.71, 0.71, 0.72, 0.83]}, "conductivity_mass_in_electron_masses": {"300 K": [0.21, 0.21, 0.21, 0.23], "600 K": [0.21, 0.21, 0.22, 0.24], "900 K": [0.22, 0.22, 0.22, 0.24]}, "seebeck_mass_in_electron_masses": {"300 K": [0.36, 0.36, 0.33, null], "600 K": [0.38, 0.38, 0.36, 0.18], "900 K": [0.35, 0.35, 0.34, 0.18]}, "overlap_of_these_bands_eV": 1.16}, "structure": {"cell": {"a": 8.138, "c": 6.295}, "sites": [["Al", "4b", 0, 0.5, 0.25], ["Sn", "4c", 0, 0, 0], ["Se", "8h", 0.1591, 0.6591, 0]], "relaxed_in": "r²SCAN+rVV10", "starting_structure": "a calculated one from the Alexandria database"}, "ground_state": {"method": "r²SCAN+rVV10", "program": "dft", "energy_above_hull_meV_per_atom": 75, "magnetic_order": "none"}, "notes_on_the_results": {"notes": ["The bands are r²SCAN's, corrected by a fit to HSE06's own levels at 48 k-points. Near the edges the fit misses a point that is left out of it by about 5 meV, on average.", "The bands have an overlap of 1.16 eV, against an overlap of 1.27 eV in r²SCAN with spin–orbit coupling. A narrow gap or an overlap can change much with the method, and these results with it.", "Within 0.3 eV of their top, the valence bands have maxima at the zone-boundary point k = (0.5, 0, 0.5) (4 valleys). Here k is in the reciprocal axes of the conventional cell. Valleys with a barrier of under 15 meV between them count as one.", "BoltzTraP2 interpolated the bands from 664 k-points that symmetry leaves distinct, and misses further points in and around the overlap by about 6 meV.", "If the real crystal has a gap, even HSE06 may leave it too narrow or closed, since the structure was relaxed without one, which can move the bonds that set it.", "The undoped crystal's own electrons and holes change the coefficient by 10 μV/K or more up to 10²¹ per cm³ at 300 K, up to 10²¹ at 600 K and up to 10²¹ at 900 K, and the second set's often at heavier doping and lower temperature too. Those values, of which some even have their sign reversed, hang on the overlap, and on giving electrons and holes the same relaxation time.", "The undoped values hang on the overlap, and the coefficient above all on the assumption that electrons and holes have the same relaxation time. At 300, 600 and 900 K the two sets disagree even in its sign, so the bands alone don't settle it.", "No doping that was calculated gives the coefficient the carriers' own sign, so they have no power factor."]}, "run_times": {"this_property": ["r²SCAN single point, 2 runs (8 atoms): 5 s (45 k-points) and 13 s (8×8×8 k-mesh) on 4 vCPUs (AMD EPYC).", "r²SCAN single point with band energies (8 atoms, 256 k-points, bands at 146 k-points): 11 s on 16 vCPUs (AMD EPYC).", "r²SCAN+SOC single point with band energies, 11 runs (8 atoms, 256 k-points): from 6 s (bands at 4 k-points) to 41 s (bands at 126 k-points) on 16 vCPUs, summing to 3.3 min.", "Gaussian-process model of a hybrid's correction to the bands, 4 runs: 2 s each on 4 vCPUs (AMD EPYC), summing to 8 s.", "HSE06+SOC single point with band energies, 3 runs (8 atoms, 3×3×3 k-mesh, light settings): from 32 s to 2.4 min (both of those: bands at 12 k-points) on 16 vCPUs, summing to 3.6 min.", "BoltzTraP2, band interpolation and Boltzmann transport (8 atoms, 6 bands, 664 irreducible k-points): 22 s on 4 vCPUs (AMD EPYC).", "BoltzTraP2, band interpolation and search for valleys (8 atoms, 6 bands, 664 irreducible k-points): 18 s on 4 vCPUs (AMD EPYC).", "Together these used 2.0 vCPU-hours."]}}